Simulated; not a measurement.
{"formula": "Zn2MoO4(TeO3)", "space_group": "P2_1", "property": "orbital make-up of the electronic states", "method": {"name": "r²SCAN, with Löwdin's projections of the states", "program": "our DFT code", "known_error": "In our tests on 61 crystals, our DFT code and VASP agreed within 0.05 eV on a centre and 1 point on a share nine times in ten, but another choice of orbitals often changes a share by 10 to 60% of itself, and typically moves a centre by 0.1 eV, or by 0.3 for an early metal's d and 0.7 for a metal's p."}, "notes": ["Our DFT code projects the states on free atoms' orbitals, made orthogonal by Löwdin's method, and our own script averages over energy, so counts and shares are approximate.", "A shell's centre is the mean energy of the middle 80% of its filled states, over all its element's atoms, and its marks are the means around their 10% and 90% points. Its count includes its share of the bonds, so a formally empty shell has one too.", "What a shell has below the lowest energy that is counted, as in the 2s bands of N, O and F, is left out, so its count can be short.", "In our tests against measurement (in arXiv:1505.05245 and arXiv:2007.11150), r²SCAN put the d states of Zn and Cd 1.6 to 3.2 eV too high.", "Energies are from the valence-band top, and states are counted down to −12 eV, or −17 for Zn 3d and Te 5s. A shell may have gaps between its marks, so its centre is a mean and needn't be a level. Weight in a distant band can pull a mark far out, and the centre too.", "The shares of the highest filled and the lowest empty state are means over any states that are degenerate with them. Those within 0.3 eV can differ, since a flatter band nearby can outweigh that state.", "The rest of the states lies in shells that aren't named, such as most elements' outer s, or in no orbital, as between the atoms. Most metals' empty p shells aren't projected on, so their neighbours' counts and shares take in part of that weight.", "These states are calculated without spin–orbit coupling, which would split Te 5p.", "The remaining notes are on the crystal's structure and ground state.", "In a wide-gap oxide of Ti, V, Nb, Ta, Mo or W, the gap in r²SCAN is typically 0 to 15% below the measured edge of absorption, by our tests."], "structure": {"cell": {"a": 5.163, "b": 8.43, "c": 7.267, "beta": 99.53}, "sites": [["Zn", "2a", 0.0233, 0, 0.2616], ["Zn", "2a", 0.4476, 0.176, 0.9859], ["Mo", "2a", 0.4227, 0.67, 0.4832], ["Te", "2a", 0.0141, 0.8886, 0.8574], ["O", "2a", 0.1882, 0.346, 0.954], ["O", "2a", 0.2057, 0.6972, 0.8689], ["O", "2a", 0.2212, 0.5204, 0.5522], ["O", "2a", 0.2454, 0.8484, 0.4473], ["O", "2a", 0.2522, 0.9891, 0.0487], ["O", "2a", 0.2872, 0.1935, 0.3453], ["O", "2a", 0.4966, 0.1096, 0.7337]], "relaxed_in": "r²SCAN", "starting_structure": "a measured one from the Crystallography Open Database"}, "values": {"filled_shells": {"Zn 3d": {"electrons_per_atom": 9.9, "centre_eV": -3.92, "lower_mark_eV": -5.1, "upper_mark_eV": -1.8}, "Mo 4d": {"electrons_per_atom": 3.4, "centre_eV": -3.94, "lower_mark_eV": -5.3, "upper_mark_eV": -2.4}, "Te 5s": {"electrons_per_atom": 1.4, "centre_eV": -7.68, "lower_mark_eV": -9.4, "upper_mark_eV": -0.5}, "Te 5p": {"electrons_per_atom": 1.9, "centre_eV": -3.78, "lower_mark_eV": -5.7, "upper_mark_eV": -0.8}, "O 2p": {"electrons_per_atom": 5.0, "centre_eV": -2.41, "lower_mark_eV": -5.2, "upper_mark_eV": -0.4}}, "shares_within_0.3_eV_of_the_valence_band_top_percent": {"O 2p": 77, "Zn 3d": 12, "Te 5s": 4, "Te 5p": 4, "Mo 4d": 1, "the rest": 3}, "shares_within_0.3_eV_of_the_conduction_band_bottom_percent": {"Mo 4d": 50, "O 2p": 32, "Te 5p": 7, "the rest": 11}, "shares_of_the_highest_filled_state_percent": {"O 2p": 77, "Zn 3d": 15, "Te 5s": 2, "Te 5p": 2, "the rest": 3}, "shares_of_the_lowest_empty_state_percent": {"Mo 4d": 47, "O 2p": 27, "Te 5p": 5, "the rest": 20}}, "ground_state": {"method": "r²SCAN", "program": "our DFT code", "energy_above_hull_meV_per_atom": 0, "magnetic_order": "none"}, "run_times": {"this_property": ["Our DFT code, r²SCAN single point with density of states (22 atoms, 60 k-points, 616-point k-mesh for the density of states): 74 s on 16 vCPUs (AMD EPYC)."]}}